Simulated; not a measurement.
{"material": "PbSn₀.₂₅Ti₀.₇₅O₃/KTaO₃ on KTaO₃(001)", "family": "junctions of perovskite oxides", "design": {"substrate": "KTaO3", "face": "001", "first": "PbSn0.25Ti0.75O3", "second": "KTaO3"}, "junction": "PbSn₀.₂₅Ti₀.₇₅O₃/KTaO₃ on KTaO₃(001)", "structure": "perovskite", "substrate": "KTaO₃", "face": "(001)", "method": {"program": "dft", "version": "0.2.0 for most permittivities and relaxations of superlattices", "settings": "PAW at 520 eV. Each layer is relaxed in r²SCAN as a strained bulk crystal. Its band edges are those of a dielectric-dependent hybrid, which is PBE0 with its share of exact exchange set once to the inverse of the layer's electronic permittivity in r²SCAN. r²SCAN adds the shifts from a finer k-mesh and from spin–orbit coupling. The potentials at the atoms of an r²SCAN superlattice line up the two layers, whose middles are held while the interfaces relax, and the barriers are the mean of its two interfaces'."}, "check_against_measurements": {"summary": "The barrier for holes was compared with five measured junctions (Schafranek et al., 2011; Treske et al., 2015; Baniecki et al., 2017; Kim et al., 2019; Hoffmann et al., 2026), which are too few for a verdict. Two of the five are photoemission values that their authors think 0.3 and 0.4 eV too small, and two more junctions were left out since laboratories disagree. Its mean error was 0.58 eV in a value, more than the measured values' mean size of 0.34 eV, and 0.43 eV in a change between two junctions, which beats predicting no change (0.73 eV) only through one of the five. Two barriers calculated as 1.1 eV were measured as 0.16 and 0.30 eV, and one calculated as −0.54 eV as 0.15 eV. HSE06, which hadn't been chosen beforehand, did better on the same five, with 0.37 eV in a value and 0.16 eV in a change. The barrier for electrons did worse than predicting no change, with a mean error of 1.2 eV on six junctions, whose values were derived from valence offsets and gaps, or from tunnelling fits that their authors call underestimates (Kim et al., 2017 and 2019; Cho et al., 2021). Alloys and the gaps are unchecked.", "properties": {"barrier for holes": {"bar": "missed, with too few cases, an error in a change of 0.43 eV, against a bar of 0.35 and 0.73 for predicting no change, and an error in a value of 0.58 eV, against a bar of 0.17", "least_change_taken_as_resolved": "0.75 eV"}}, "failed": {"barrier for electrons": "an error in a change of 0.83 eV, against a bar of 0.13 and 0.27 for predicting no change"}}, "warnings": "An alloy is one small ordered cell, the interfaces are undoped, and the atoms don't vibrate. Whether a layer could be grown, or would relax its strain, separate or take another structure, is untested. Each bulk layer keeps a centre of inversion, so a ferroelectric is calculated unpolarised. The superlattice's free planes can polarise. In five junctions with a titanate, barring their moves in the plane changed the r²SCAN line-up by up to 0.05 eV. Relaxed in the DFT code's r²SCAN, eleven alloys' lattice constants lay from 0.1% below to 0.8% above the interpolated ones, so an alloy's strains can be out by that much. Two B cations in equal amounts are in rock-salt order, whose gap may be far from a random alloy's. The layers share an AO plane at one interface and a BO₂ plane at the other, and the barriers are the mean of the two. Those planes leave no charge even where the cations' valences differ, so any electron gas is left out.", "definitions": "The barrier for electrons is the second layer's conduction edge less the first's, and that for holes is the first's valence edge less the second's. Of the four methods, the last is the result, and the only one that the check against measurements speaks of. The substrate only sets the lattice in the plane. Strain is positive under tension, against a lattice that in an alloy is interpolated linearly between calculated ones.", "barriers_from_the_first_layer_into_the_second_eV": {"r²SCAN": {"electrons": 0.3, "holes": 0.459}, "HSE06": {"electrons": 0.144, "holes": 0.728}, "dielectric-dependent hybrid": {"electrons": 0.366, "holes": 0.946}, "that hybrid with spin–orbit coupling": {"electrons": 0.252, "holes": 0.939}}, "calculated_alignment": "straddling (type I)", "layers": [{"material": "PbSn₀.₂₅Ti₀.₇₅O₃", "is_an_ordered_model_of_an_alloy": true, "strains_along_the_cell_vectors_in_the_plane_percent": [0.53, 0.53], "principal_strains_in_the_plane_percent": [0.53, 0.53], "strain_along_the_growth_percent": -0.5, "mean_bonds_A": {"Sn–O": 2.052, "Ti–O": 1.98}, "mean_B_O_B_angles_degrees": {"in the plane": 169.4, "across the plane": 168.1}, "electronic_permittivity_r2scan": 6.95, "share_of_exact_exchange": 0.144, "orbitals_of_the_edges_r2scan": {"valence": {"O 2p": 0.726, "Pb 6s": 0.267}, "conduction": {"Ti 3d": 0.996}}, "gap_eV": {"r²SCAN": 1.867, "HSE06": 2.707, "dielectric-dependent hybrid": 2.609, "that hybrid with spin–orbit coupling": 2.584}, "structure_before_relaxing_A": {"symbols": ["O", "O", "O", "O", "O", "O", "O", "O", "O", "O", "O", "O", "Sn", "Ti", "Ti", "Ti", "Pb", "Pb", "Pb", "Pb"], "cell": [[5.643, 0.0, 0.0], [0.0, 5.643, 0.0], [0.0, 0.0, 7.912652]], "positions": [[1.269675, 1.551825, -0.197816], [4.091175, 1.269675, 0.197816], [1.551825, 4.373325, -0.197816], [4.373325, 4.091175, 0.197816], [0.282151, 0.0, 1.978163], [2.539349, 2.8215, 1.978163], [1.269675, 1.551825, 4.154142], [4.091175, 1.269675, 3.75851], [1.551825, 4.373325, 4.154142], [4.373325, 4.091175, 3.75851], [-0.282151, 0.0, 5.934489], [3.103651, 2.8215, 5.934489], [0.0, 0.0, 0.0], [2.8215, 2.8215, 0.0], [0.0, 0.0, 3.956326], [2.8215, 2.8215, 3.956326], [2.8215, 0.0, 1.978163], [0.0, 2.8215, 1.978163], [2.8215, 0.0, 5.934489], [0.0, 2.8215, 5.934489]]}, "structure_after_relaxing_A": {"symbols": ["O", "O", "O", "O", "O", "O", "O", "O", "O", "O", "O", "O", "Sn", "Ti", "Ti", "Ti", "Pb", "Pb", "Pb", "Pb"], "cell": [[5.643, 0.0, 0.0], [0.0, 5.643, 0.0], [-0.006314, -0.022302, 7.897928]], "positions": [[1.330176, 1.530952, 7.73278], [4.088094, 1.334936, 0.165683], [1.548591, 4.285763, 7.732244], [4.30651, 4.089746, 0.165148], [0.217256, -0.010501, 2.032455], [2.626292, 2.827431, 1.991479], [1.411816, 1.396144, 4.092999], [4.234206, 1.406437, 3.802424], [1.40248, 4.214261, 4.095504], [4.22487, 4.224554, 3.804928], [5.41943, -0.0118, 5.865472], [3.010394, 2.793267, 5.906449], [0.0, -0.0, -0.0], [2.8215, 2.8215, -0.0], [-0.003157, -0.011151, 3.948964], [2.818343, 2.810349, 3.948964], [2.830338, -0.028505, 2.017715], [-0.030005, 2.809613, 2.021655], [2.806347, 0.006203, 5.880213], [0.023691, 2.811085, 5.876273]]}}, {"material": "KTaO₃", "is_an_ordered_model_of_an_alloy": false, "strains_along_the_cell_vectors_in_the_plane_percent": [0.0, 0.0], "principal_strains_in_the_plane_percent": [0.0, 0.0], "strain_along_the_growth_percent": -0.0, "mean_bonds_A": {"Ta–O": 1.995}, "mean_B_O_B_angles_degrees": {"in the plane": 180.0, "across the plane": 180.0}, "electronic_permittivity_r2scan": 4.91, "share_of_exact_exchange": 0.204, "orbitals_of_the_edges_r2scan": {"valence": {"O 2p": 1.0}, "conduction": {"Ta 5d": 1.0}}, "gap_eV": {"r²SCAN": 2.626, "HSE06": 3.579, "dielectric-dependent hybrid": 3.922, "that hybrid with spin–orbit coupling": 3.775}, "structure_before_relaxing_A": {"symbols": ["O", "O", "O", "O", "O", "O", "O", "O", "O", "O", "O", "O", "Ta", "Ta", "Ta", "Ta", "K", "K", "K", "K"], "cell": [[5.643, 0.0, 0.0], [0.0, 5.643, 0.0], [0.0, 0.0, 7.98]], "positions": [[1.269675, 1.551825, -0.19951], [4.091175, 1.269675, 0.19951], [1.551825, 4.373325, -0.19951], [4.373325, 4.091175, 0.19951], [0.282136, 0.0, 1.995], [2.539364, 2.8215, 1.995], [1.269675, 1.551825, 4.18951], [4.091175, 1.269675, 3.79049], [1.551825, 4.373325, 4.18951], [4.373325, 4.091175, 3.79049], [-0.282136, 0.0, 5.985], [3.103636, 2.8215, 5.985], [0.0, 0.0, 0.0], [2.8215, 2.8215, 0.0], [0.0, 0.0, 3.99], [2.8215, 2.8215, 3.99], [2.8215, 0.0, 1.995], [0.0, 2.8215, 1.995], [2.8215, 0.0, 5.985], [0.0, 2.8215, 5.985]]}, "structure_after_relaxing_A": {"symbols": ["O", "O", "O", "O", "O", "O", "O", "O", "O", "O", "O", "O", "Ta", "Ta", "Ta", "Ta", "K", "K", "K", "K"], "cell": [[5.643, 0.0, 0.0], [0.0, 5.643, 0.0], [0.0, 0.0, 7.979833]], "positions": [[1.410542, 1.410984, 7.979311], [4.232042, 1.410516, 0.000522], [1.410958, 4.232484, 7.979311], [4.232458, 4.232016, 0.000522], [0.000791, -5.2e-05, 1.994958], [2.820709, 2.821448, 1.994958], [1.410542, 1.410984, 3.990439], [4.232042, 1.410516, 3.989395], [1.410958, 4.232484, 3.990439], [4.232458, 4.232016, 3.989395], [5.642209, 5.2e-05, 5.984875], [2.822291, 2.821552, 5.984875], [0.0, -0.0, 0.0], [2.8215, 2.8215, 0.0], [0.0, -0.0, 3.989917], [2.8215, 2.8215, 3.989917], [2.821659, -0.000217, 1.994958], [-0.000159, 2.821283, 1.994958], [2.821341, 0.000217, 5.984875], [0.000159, 2.821717, 5.984875]]}}], "superlattice": {"thicknesses_A": {"KTaO₃": 21.9, "PbSn₀.₂₅Ti₀.₇₅O₃": 25.7}, "atoms_held": [1, 3, 6, 8, 11, 14, 17, 20, 23, 26, 29, 31, 34, 36, 39, 42, 45, 48, 51, 53, 56, 59, 63, 66, 70, 73, 76, 79, 82, 85, 89, 92, 95, 98, 102, 105, 108, 111, 115, 118], "structure_before_relaxing_A": {"symbols": ["O", "O", "O", "O", "O", "O", "O", "O", "O", "O", "O", "O", "O", "O", "O", "O", "O", "O", "O", "O", "O", "O", "O", "O", "O", "O", "O", "O", "O", "O", "O", "O", "O", "Ta", "Ta", "Ta", "Ta", "Ta", "Ta", "Ta", "Ta", "Ta", "Ta", "Ta", "K", "K", "K", "K", "K", "K", "K", "K", "K", "K", "K", "O", "O", "O", "O", "O", "O", "O", "O", "O", "O", "O", "O", "O", "O", "O", "O", "O", "O", "O", "O", "O", "O", "O", "O", "O", "O", "O", "O", "O", "O", "O", "O", "O", "O", "O", "O", "O", "O", "O", "Sn", "Sn", "Sn", "Ti", "Ti", "Ti", "Ti", "Ti", "Ti", "Ti", "Ti", "Ti", "Ti", "Pb", "Pb", "Pb", "Pb", "Pb", "Pb", "Pb", "Pb", "Pb", "Pb", "Pb", "Pb", "Pb"], "cell": [[5.643, 0.0, 0.0], [0.0, 5.643, 0.0], [-0.02052, -0.072481, 47.612807]], "positions": [[1.390021, 1.338503, 47.612285], [1.410542, 1.410984, 7.979311], [1.410542, 1.410984, 15.959144], [4.232042, 1.410516, 7.980355], [4.232042, 1.410516, 15.960188], [1.390438, 4.160002, 47.612285], [1.410958, 4.232484, 7.979311], [1.410958, 4.232484, 15.959144], [4.232458, 4.232016, 7.980355], [4.232458, 4.232016, 15.960188], [0.000791, -5.2e-05, 1.994958], [0.000791, -5.2e-05, 9.974791], [0.000791, -5.2e-05, 17.954624], [2.820709, 2.821448, 1.994958], [2.820709, 2.821448, 9.974791], [2.820709, 2.821448, 17.954624], [1.410542, 1.410984, 3.990439], [1.410542, 1.410984, 11.970272], [1.410542, 1.410984, 19.950105], [4.232042, 1.410516, 3.989395], [4.232042, 1.410516, 11.969228], [4.232042, 1.410516, 19.949061], [1.410958, 4.232484, 3.990439], [1.410958, 4.232484, 11.970272], [1.410958, 4.232484, 19.950105], [4.232458, 4.232016, 3.989395], [4.232458, 4.232016, 11.969228], [4.232458, 4.232016, 19.949061], [-0.000791, 5.2e-05, 5.984875], [-0.000791, 5.2e-05, 13.964708], [2.822291, 2.821552, 5.984875], [2.822291, 2.821552, 13.964708], [2.822291, 2.821552, 21.944541], [-0.0, -0.0, -0.0], [-0.0, -0.0, 7.979833], [-0.0, -0.0, 15.959666], [2.8215, 2.8215, 7.979833], [2.8215, 2.8215, 15.959666], [-0.0, -0.0, 3.989917], [-0.0, -0.0, 11.96975], [-0.0, -0.0, 19.949583], [2.8215, 2.8215, 3.989917], [2.8215, 2.8215, 11.96975], [2.8215, 2.8215, 19.949583], [2.821659, -0.000217, 1.994958], [2.821659, -0.000217, 9.974791], [2.821659, -0.000217, 17.954624], [-0.000159, 2.821283, 1.994958], [-0.000159, 2.821283, 9.974791], [-0.000159, 2.821283, 17.954624], [2.821341, 0.000217, 5.984875], [2.821341, 0.000217, 13.964708], [0.000159, 2.821717, 5.984875], [0.000159, 2.821717, 13.964708], [0.000159, 2.821717, 21.944541], [1.334912, 1.547678, 23.753875], [1.328598, 1.525376, 31.651803], [1.322284, 1.503074, 39.549731], [4.086516, 1.32936, 24.084706], [4.080202, 1.307058, 31.982634], [4.073888, 1.284756, 39.880562], [4.088094, 1.334936, 0.165683], [1.553327, 4.302489, 23.753339], [1.547013, 4.280187, 31.651267], [1.540699, 4.257885, 39.549195], [4.304932, 4.08417, 24.084171], [4.298618, 4.061868, 31.982099], [4.292304, 4.039566, 39.880027], [4.30651, 4.089746, 0.165148], [0.215678, -0.016077, 25.951478], [0.209364, -0.038379, 33.849406], [0.20305, -0.060681, 41.747334], [2.624714, 2.821855, 25.910502], [2.6184, 2.799553, 33.80843], [2.612086, 2.777251, 41.706358], [1.410238, 1.390568, 28.012022], [1.403924, 1.368266, 35.90995], [1.39761, 1.345964, 43.807878], [4.232628, 1.400861, 27.721447], [4.226314, 1.378559, 35.619375], [4.22, 1.356257, 43.517303], [1.400902, 4.208685, 28.014527], [1.394588, 4.186383, 35.912455], [1.388274, 4.164081, 43.810383], [4.223292, 4.218978, 27.723951], [4.216978, 4.196676, 35.621879], [4.210664, 4.174374, 43.519807], [5.424166, 0.004926, 21.886567], [5.417852, -0.017376, 29.784495], [5.411538, -0.039678, 37.682423], [5.405224, -0.06198, 45.580351], [3.008816, 2.787691, 29.825472], [3.002502, 2.765389, 37.7234], [2.996188, 2.743087, 45.621328], [-0.001578, -0.005576, 23.919023], [-0.007892, -0.027878, 31.816951], [-0.014206, -0.05018, 39.714879], [2.819922, 2.815924, 23.919023], [2.813608, 2.793622, 31.816951], [2.807294, 2.77132, 39.714879], [2.8215, 2.8215, 0.0], [-0.004735, -0.016727, 27.867987], [-0.011049, -0.039029, 35.765915], [-0.017363, -0.061331, 43.663843], [2.816765, 2.804773, 27.867987], [2.810451, 2.782471, 35.765915], [2.804137, 2.760169, 43.663843], [2.82876, -0.034081, 25.936738], [2.822446, 5.586617, 33.834666], [2.816132, 5.564315, 41.732594], [5.611417, 2.804037, 25.940678], [5.605103, 2.781735, 33.838606], [5.598789, 2.759433, 41.736534], [2.811083, 0.022929, 21.901308], [2.804769, 0.000627, 29.799236], [2.798455, -0.021675, 37.697164], [2.792141, -0.043977, 45.595092], [0.022113, 2.805509, 29.795296], [0.015799, 2.783207, 37.693224], [0.009485, 2.760905, 45.591152]]}, "structure_after_relaxing_A": {"symbols": ["O", "O", "O", "O", "O", "O", "O", "O", "O", "O", "O", "O", "O", "O", "O", "O", "O", "O", "O", "O", "O", "O", "O", "O", "O", "O", "O", "O", "O", "O", "O", "O", "O", "Ta", "Ta", "Ta", "Ta", "Ta", "Ta", "Ta", "Ta", "Ta", "Ta", "Ta", "K", "K", "K", "K", "K", "K", "K", "K", "K", "K", "K", "O", "O", "O", "O", "O", "O", "O", "O", "O", "O", "O", "O", "O", "O", "O", "O", "O", "O", "O", "O", "O", "O", "O", "O", "O", "O", "O", "O", "O", "O", "O", "O", "O", "O", "O", "O", "O", "O", "O", "Sn", "Sn", "Sn", "Ti", "Ti", "Ti", "Ti", "Ti", "Ti", "Ti", "Ti", "Ti", "Ti", "Pb", "Pb", "Pb", "Pb", "Pb", "Pb", "Pb", "Pb", "Pb", "Pb", "Pb", "Pb", "Pb"], "cell": [[5.643, 0.0, 0.0], [0.0, 5.643, 0.0], [-0.02052, -0.072481, 47.612807]], "positions": [[1.400149, 1.2888, 47.561092], [1.410542, 1.410984, 7.979311], [1.406719, 1.40878, 15.94761], [4.232042, 1.410516, 7.980355], [4.232016, 1.408309, 15.952792], [1.388955, 4.107945, 47.566896], [1.410958, 4.232484, 7.979311], [1.408974, 4.230929, 15.949315], [4.232458, 4.232016, 7.980355], [4.229793, 4.231342, 15.954699], [0.014196, -0.016778, 2.002005], [0.000791, -5.2e-05, 9.974791], [0.007228, -0.007231, 17.935918], [2.809184, 2.828094, 1.994026], [2.820709, 2.821448, 9.974791], [2.81202, 2.808761, 17.938698], [1.406903, 1.407967, 3.991122], [1.410542, 1.410984, 11.970272], [1.42305, 1.378763, 19.942539], [4.235125, 1.407782, 3.982691], [4.232042, 1.410516, 11.969228], [4.222763, 1.383474, 19.912036], [1.40819, 4.234344, 3.998537], [1.410958, 4.232484, 11.970272], [1.406997, 4.209573, 19.930809], [4.233251, 4.234752, 3.989151], [4.232458, 4.232016, 11.969228], [4.235945, 4.209787, 19.906126], [-0.00262, 0.001511, 5.987175], [-0.000791, 5.2e-05, 13.964708], [2.82344, 2.820242, 5.985267], [2.822291, 2.821552, 13.964708], [2.851612, 2.729732, 21.906806], [-0.004994, 0.094001, 0.058301], [0.0, 0.0, 7.979833], [0.005209, 0.006755, 15.94492], [2.8215, 2.8215, 7.979833], [2.825747, 2.828331, 15.95866], [0.001525, 0.02693, 4.015717], [0.0, 0.0, 11.96975], [-0.002463, 0.04801, 19.91473], [2.821326, 2.851229, 3.965802], [2.8215, 2.8215, 11.96975], [2.824825, 2.894373, 19.944167], [2.820678, 0.037546, 1.989828], [2.821659, -0.000217, 9.974791], [2.82138, 0.01492, 17.931205], [-0.000769, 2.848391, 1.987729], [-0.000159, 2.821283, 9.974791], [0.001615, 2.827823, 17.932473], [2.82222, 0.006778, 5.98587], [2.821341, 0.000217, 13.964708], [-2.2e-05, 2.828012, 5.985781], [0.000159, 2.821717, 13.964708], [-0.003169, 2.834953, 21.97049], [1.492819, 1.356618, 23.882054], [1.328598, 1.525376, 31.651803], [1.35382, 1.454113, 39.572629], [4.123382, 1.322637, 23.962703], [4.080202, 1.307058, 31.982634], [4.056564, 1.250066, 39.835293], [4.22663, 1.364713, -0.003872], [1.461103, 4.173211, 23.891267], [1.547013, 4.280187, 31.651267], [1.507359, 4.205433, 39.573994], [4.236654, 4.11777, 24.003359], [4.298618, 4.061868, 31.982099], [4.305381, 4.006983, 39.82384], [4.23911, 4.179999, -0.009034], [0.109976, -0.158418, 25.95987], [0.209364, -0.038379, 33.849406], [0.097745, -0.196187, 41.757913], [2.733806, 2.708124, 25.917177], [2.6184, 2.799553, 33.80843], [2.692073, 2.664578, 41.722962], [1.408302, 1.314419, 27.964815], [1.403924, 1.368266, 35.90995], [1.393517, 1.264451, 43.745856], [4.223795, 1.316029, 27.783916], [4.226314, 1.378559, 35.619375], [4.201075, 1.236694, 43.623683], [1.406382, 4.121053, 27.976212], [1.394588, 4.186383, 35.912455], [1.373973, 4.08415, 43.752381], [4.256269, 4.113717, 27.786864], [4.216978, 4.196676, 35.621879], [4.241382, 4.054955, 43.636831], [5.606145, -0.023182, 21.87194], [5.447523, -0.133239, 29.789007], [5.411538, -0.039678, 37.682423], [5.570847, -0.180979, 45.642866], [2.992743, 2.705704, 29.834079], [3.002502, 2.765389, 37.7234], [2.870436, 2.639142, 45.645292], [-0.002821, -0.003997, 23.914249], [-0.007892, -0.027878, 31.816951], [-0.01803, -0.038214, 39.71638], [2.806438, 2.909372, 23.954812], [2.813608, 2.793622, 31.816951], [2.818821, 2.80721, 39.695938], [2.818873, 2.965766, 0.056638], [-0.020822, 0.126346, 27.872879], [-0.011049, -0.039029, 35.765915], [-0.005616, 0.069726, 43.685488], [2.826609, 2.954101, 27.888784], [2.810451, 2.782471, 35.765915], [2.780367, 2.916783, 43.687408], [2.789507, 0.268546, 25.891779], [2.822446, 5.586617, 33.834666], [2.820014, 5.860219, 41.733016], [5.618531, 3.020535, 25.962764], [5.605103, 2.781735, 33.838606], [5.606488, 2.963415, 41.758453], [2.814609, 0.245858, 22.097037], [2.805129, 0.192038, 29.814341], [2.798455, -0.021675, 37.697164], [2.800183, 0.227328, 45.644047], [0.000915, 2.977686, 29.810911], [0.015799, 2.783207, 37.693224], [-0.068275, 2.981353, 45.633442]]}}, "run_times": ["r²SCAN relaxation of a strained layer in the DFT code, 4 runs (20 atoms): 20 to 83 s each on 16 vCPUs (AMD EPYC, Intel Xeon).", "r²SCAN bands and permittivity of a strained layer in the DFT code, 2 runs (20 atoms): 50 to 102 s each on 16 vCPUs (AMD EPYC).", "r²SCAN, HSE06, dielectric-dependent hybrid and spin–orbit levels of a strained layer in the DFT code, 2 runs (20 atoms): 105 to 241 s each on 16 vCPUs (AMD EPYC, Intel Xeon).", "r²SCAN relaxation of the superlattice (120 atoms): 649 s on 16 vCPUs (AMD EPYC)."]}